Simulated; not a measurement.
{"formula": "Cu2ZrS3", "space_group": "C2/m", "property": "spin–orbit splittings at the band edges", "method": {"name": "r²SCAN with spin–orbit coupling", "program": "dft", "known_error": "In our tests on 11 semiconductors with no atom heavier than tellurium, r²SCAN's split-off energies were typically 5% under the measured ones (in Carrier and Wei, arXiv:cond-mat/0403409), while its gaps are usually too narrow, and its spin splittings have had only one test against measurement (Sakano et al., arXiv:1205.3005)."}, "notes": ["The bands, and so the gap, were made self-consistent with spin–orbit coupling, with no atom moved.", "The crystal has an inversion, which with time reversal keeps every level twofold, so no band's spins are split.", "Coordinates of k are in the reciprocal axes of the conventional cell.", "The remaining notes are on the crystal's structure and ground state.", "r²SCAN puts Cu's and Ag's filled d levels too high, so such a compound's gap is typically 0.6 to 1.1 eV too narrow, and can close."], "structure": {"cell": {"a": 18.427, "b": 3.754, "c": 6.569, "beta": 95.94}, "sites": [["Cu", "4i", 0.043, 0, 0.1742], ["Cu", "4i", 0.2959, 0, 0.5403], ["Zr", "4i", 0.3507, 0, 0.9608], ["S", "4i", 0.0841, 0, 0.8429], ["S", "4i", 0.2429, 0, 0.2193], ["S", "4i", 0.4158, 0, 0.6529]], "relaxed_in": "r²SCAN", "starting_structure": "a calculated one from the Alexandria database"}, "values": {"r²SCAN_gap_without_the_coupling_eV": 0.7, "r²SCAN_gap_with_the_coupling_eV": 0.7, "valence_top_at": "zone-boundary point k = (1, 0, 0)", "conduction_bottom_at": "zone-boundary point k = (0, 0, 0.5)", "valence_spin_splitting_meV": 0, "valence_spin_splitting_coefficient_α_eV_Å": 0, "conduction_spin_splitting_meV": 0, "conduction_spin_splitting_coefficient_α_eV_Å": 0}, "ground_state": {"method": "r²SCAN", "program": "dft", "energy_above_hull_meV_per_atom": 0, "magnetic_order": "none"}, "notes_on_the_results": {"notes": ["Without the coupling, neither edge is a threefold level that lies clear of the other bands, so no split-off energy is given."]}, "run_times": {"this_property": ["r²SCAN+SOC single point with band energies (12 atoms, 80 k-points, with a search for the band edges over many further k-points): 19 s on 16 vCPUs (AMD EPYC)."]}}